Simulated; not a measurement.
{"series": "Ions by the loss of PMe3 from B(PMe3)X3, in the gas", "what_changes": "the ligand X", "about": "These values are gathered from the members' own records, and the series may have further members that aren't given here. A pair of members is compared in the methods that have both. The methods disagree on it if two put it in opposite orders, each by more than any stated margin, and it's otherwise too close to tell if one is within that margin. Signs are counted likewise. A percentage is null where the mean size is within the margin. Agreement between methods doesn't show that they're right.", "quantities": [{"quantity": "the threshold at 0 K of dissociative ionisation, in eV", "methods_and_checks": ["A threshold is the least energy that an electron has to bring for the parts at rest, with no barrier or resonance calculated, and a negative one means that the step gives out energy. Single points in PySCF, in a triple-zeta basis with diffuse functions (quadruple zeta for CCSD(T)), on ωB97X-D3(BJ) structures, with a shared spin–orbit shift and, unless the value is vertical, zero-point energy. A member may never have been made. Each ion has the lowest form that any start reached. Other isomers weren't searched for, and may lie lower. The check that follows covers only the members that are marked as within it. On 16 measured thresholds of dissociative ionisation (of halomethanes, three hydrides and three carbonyls), ωB97M-V is off by a mean of 0.25 eV (2.1%), which passes the limit of 3% that was set beforehand, as do its trends."], "members": [{"member": "e⁻ + BH3(PMe3) → BH3⁺ + PMe3 + 2 e⁻ (X = H)", "ωB97M-V": 13.5, "PBE0-D3(BJ)": 13.63, "r²SCAN-D4": 13.56, "B2GP-PLYP-D3(BJ)": 13.46, "CCSD(T)": 13.59}, {"member": "e⁻ + BMe3(PMe3) → BMe3⁺ + PMe3 + 2 e⁻ (X = Me)", "ωB97M-V": 10.45, "PBE0-D3(BJ)": 10.44, "r²SCAN-D4": 10.22, "B2GP-PLYP-D3(BJ)": 10.53, "CCSD(T)": 10.69}, {"member": "e⁻ + BF3(PMe3) → BF3⁺ + PMe3 + 2 e⁻ (X = F)", "note": "ωB97M-V is 0.38 eV from CCSD(T) for this value, so the main value is unsure.", "ωB97M-V": 15.87, "PBE0-D3(BJ)": 15.84, "r²SCAN-D4": 15.58, "B2GP-PLYP-D3(BJ)": 16.12, "CCSD(T)": 16.25}, {"member": "e⁻ + BCl3(PMe3) → BCl3⁺ + PMe3 + 2 e⁻ (X = Cl)", "ωB97M-V": 12.66, "PBE0-D3(BJ)": 12.64, "r²SCAN-D4": 12.44, "B2GP-PLYP-D3(BJ)": 12.73, "CCSD(T)": 12.81}, {"member": "e⁻ + BBr3(PMe3) → BBr3⁺ + PMe3 + 2 e⁻ (X = Br)", "ωB97M-V": 11.89, "PBE0-D3(BJ)": 11.88, "r²SCAN-D4": 11.68, "B2GP-PLYP-D3(BJ)": 11.95, "CCSD(T)": 12.01}], "agreement": {"margin": 0.05, "all methods": {"on_each_member's_sign": {"agree": 5, "disagree": 0}, "on_each_pair's_order": {"agree": 10, "disagree": 0}}, "PBE0-D3(BJ) against ωB97M-V": {"on_each_member's_sign": {"agree": 5, "disagree": 0}, "on_each_pair's_order": {"agree": 10, "disagree": 0}, "mean_difference": 0.012, "mean_absolute_difference_as_percent_of_the_mean_size": 0.3, "mean_absolute_difference_in_changes_between_members_as_percent_of_their_mean_size": 2.7}, "r²SCAN-D4 against ωB97M-V": {"on_each_member's_sign": {"agree": 5, "disagree": 0}, "on_each_pair's_order": {"agree": 10, "disagree": 0}, "mean_difference": -0.178, "mean_absolute_difference_as_percent_of_the_mean_size": 1.6, "mean_absolute_difference_in_changes_between_members_as_percent_of_their_mean_size": 5.8}, "B2GP-PLYP-D3(BJ) against ωB97M-V": {"on_each_member's_sign": {"agree": 5, "disagree": 0}, "on_each_pair's_order": {"agree": 10, "disagree": 0}, "mean_difference": 0.084, "mean_absolute_difference_as_percent_of_the_mean_size": 0.8, "mean_absolute_difference_in_changes_between_members_as_percent_of_their_mean_size": 4.8}, "CCSD(T) against ωB97M-V": {"on_each_member's_sign": {"agree": 5, "disagree": 0}, "on_each_pair's_order": {"agree": 10, "disagree": 0}, "mean_difference": 0.196, "mean_absolute_difference_as_percent_of_the_mean_size": 1.5, "mean_absolute_difference_in_changes_between_members_as_percent_of_their_mean_size": 5.6}}}, {"quantity": "the threshold at 0 K of dissociative attachment, with the electron on what remains, in eV", "methods_and_checks": ["A threshold is the least energy that an electron has to bring for the parts at rest, with no barrier or resonance calculated, and a negative one means that the step gives out energy. Single points in PySCF, in a triple-zeta basis with diffuse functions (quadruple zeta for CCSD(T)), on ωB97X-D3(BJ) structures, with a shared spin–orbit shift and, unless the value is vertical, zero-point energy. A member may never have been made. Each ion has the lowest form that any start reached. Other isomers weren't searched for, and may lie lower. Thresholds of attachment aren't checked against measurements."], "members": [{"member": "e⁻ + BF3(PMe3) → BF3⁻ + PMe3 (X = F)", "ωB97M-V": 1.23, "PBE0-D3(BJ)": 1.22, "r²SCAN-D4": 1.16, "B2GP-PLYP-D3(BJ)": 1.27, "CCSD(T)": 1.26}, {"member": "e⁻ + BCl3(PMe3) → BCl3⁻ + PMe3 (X = Cl)", "ωB97M-V": 0.84, "PBE0-D3(BJ)": 0.82, "r²SCAN-D4": 0.65, "B2GP-PLYP-D3(BJ)": 0.87, "CCSD(T)": 0.77}, {"member": "e⁻ + BBr3(PMe3) → BBr3⁻ + PMe3 (X = Br)", "ωB97M-V": 0.72, "PBE0-D3(BJ)": 0.71, "r²SCAN-D4": 0.51, "B2GP-PLYP-D3(BJ)": 0.77, "CCSD(T)": 0.64}], "agreement": {"margin": 0.05, "all methods": {"on_each_member's_sign": {"agree": 3, "disagree": 0}, "on_each_pair's_order": {"agree": 3, "disagree": 0}}, "PBE0-D3(BJ) against ωB97M-V": {"on_each_member's_sign": {"agree": 3, "disagree": 0}, "on_each_pair's_order": {"agree": 3, "disagree": 0}, "mean_difference": -0.0133, "mean_absolute_difference_as_percent_of_the_mean_size": 1.4, "mean_absolute_difference_in_changes_between_members_as_percent_of_their_mean_size": 2.0}, "r²SCAN-D4 against ωB97M-V": {"on_each_member's_sign": {"agree": 3, "disagree": 0}, "on_each_pair's_order": {"agree": 3, "disagree": 0}, "mean_difference": -0.157, "mean_absolute_difference_as_percent_of_the_mean_size": 16.8, "mean_absolute_difference_in_changes_between_members_as_percent_of_their_mean_size": 27.5}, "B2GP-PLYP-D3(BJ) against ωB97M-V": {"on_each_member's_sign": {"agree": 3, "disagree": 0}, "on_each_pair's_order": {"agree": 3, "disagree": 0}, "mean_difference": 0.04, "mean_absolute_difference_as_percent_of_the_mean_size": 4.3, "mean_absolute_difference_in_changes_between_members_as_percent_of_their_mean_size": 3.9}, "CCSD(T) against ωB97M-V": {"on_each_member's_sign": {"agree": 3, "disagree": 0}, "on_each_pair's_order": {"agree": 3, "disagree": 0}, "mean_difference": -0.04, "mean_absolute_difference_as_percent_of_the_mean_size": 6.5, "mean_absolute_difference_in_changes_between_members_as_percent_of_their_mean_size": 21.6}}}]}